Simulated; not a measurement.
{"material": "Si₀.₂₅Ge₀.₇₅/Si₀.₅₆₂₅Ge₀.₄₃₇₅ on Si₀.₂₅Ge₀.₇₅(001)", "family": "junctions of silicon, germanium and tin", "design": {"substrate": "Si0.25Ge0.75", "face": "001", "first": "Si0.25Ge0.75", "second": "Si0.5625Ge0.4375"}, "junction": "Si₀.₂₅Ge₀.₇₅/Si₀.₅₆₂₅Ge₀.₄₃₇₅ on Si₀.₂₅Ge₀.₇₅(001)", "substrate": "Si0.25Ge0.75", "face": "001", "method": "VASP. Each layer is strained to the substrate's lattice and relaxed in r²SCAN+rVV10. Its band edges are HSE06's, plus the shift that spin–orbit coupling gives the valence edge in r²SCAN. A superlattice of the two, relaxed in r²SCAN, lines them up. An alloy's conduction edge is the centre of its lowest unfolded valley. Its valence edge comes from the centre of its cell's three top levels, split again by the standard three-band formula, with its parents' calculated splitting under this strain and the cell's own strength of spin–orbit coupling.", "check_against_measurements": {"summary": "Against 19 measured junctions on (001), the barrier for holes missed by 0.10 eV on average, which passed narrowly. Most were measured by only one laboratory each, 17 have pure silicon as one side, and only three differ in tin, by up to 10%. The four barriers for electrons all join silicon to alloys with at most 35% germanium, so those in germanium-rich or tin alloys are unchecked, as are junctions of germanium with its tin alloys, the (110) face and the gaps.", "properties": {"barrier for holes": {"bar": "met", "least_change_taken_as_resolved": "0.2 eV"}, "barrier for electrons": {"bar": "missed, with only four measured junctions against the six needed, though those were 0.05 eV off on average", "least_change_taken_as_resolved": "0.2 eV"}}}, "limits": "The atoms are at rest and the interfaces abrupt. Each layer is taken as coherent and uniform, whether or not it could be grown so. This method's gaps are mostly too small, by up to about 0.3 eV in cubic III–V compounds, 0.5 in cubic II–VI ones and 0.9 in ZnO, so it can close a narrow gap that is really open. Against the centre of the top levels in cells of 256 atoms, in r²SCAN without spin–orbit coupling, an alloy's valence edge was mostly within 0.04 eV, but up to 0.12 too low in alloys of very unlike anions, whose highest, partly localised level lay up to 0.18 above it. The small cell also mixes the valleys, so the conduction edge can lie 0.3 eV above the cell's lowest level, and is then uncertain by about 0.1.", "definition": "A barrier is the step in energy that a carrier meets in passing from the first layer into the second, as the mean of the superlattice's two interfaces. For electrons it is the second layer's conduction edge less the first's, and for holes the first layer's valence edge less the second's.", "barriers_eV": {"HSE06": {"electrons": -0.318, "holes": 0.136}, "HSE06 with spin–orbit coupling": {"electrons": -0.318, "holes": 0.192}}, "alignment_as_calculated": "of type II, with electrons in the second layer and holes in the first, whose edges lie 0.61 eV apart, though its smaller barrier is near enough to zero for the method's error to change the type", "first_layer": {"material": "Si0.25Ge0.75", "cell": "one special quasirandom structure of 32 atoms", "unstrained_a_by_Vegards_law_A": 5.596, "mean_strain_in_plane_percent": 0.0, "strain_along_growth_axis_percent": -0.19, "mean_tensile_stress_in_plane_GPa": 0.2, "mean_bond_lengths_A": {"Ge–Ge": 2.441, "Si–Ge": 2.403, "Si–Si": 2.367}, "band_gap_eV": {"HSE06": 1.003, "HSE06 with spin–orbit coupling": 0.925}, "HSE06_valleys_above_conduction_edge_eV": {"Δ": [0.05, 0.04, 0.0], "X": [0.18, 0.15, 0.09], "L": [0.11, 0.12, 0.1, 0.13], "Γ": [0.69]}, "splitting_of_top_two_valence_bands_from_its_parents_under_this_strain_eV": 0.0, "small_cells_own_highest_level_above_the_valence_edge_eV": 0.003, "structure_before_relaxing": {"cell_A": [[7.914, 0.0, 0.0], [0.0, 7.914, 0.0], [0.0, 0.0, 11.192]], "symbols": ["Ge", "Ge", "Ge", "Ge", "Si", "Ge", "Ge", "Ge", "Ge", "Ge", "Ge", "Ge", "Si", "Si", "Ge", "Ge", "Ge", "Ge", "Ge", "Si", "Ge", "Ge", "Ge", "Ge", "Ge", "Ge", "Si", "Ge", "Si", "Ge", "Si", "Si"], "positions_A": [[0.0, 0.0, 0.7], [1.978, 0.0, 2.098], [1.978, 1.978, 3.498], [0.0, 1.978, 4.896], [0.0, 0.0, 6.296], [1.978, 0.0, 7.694], [1.978, 1.978, 9.094], [0.0, 1.978, 10.492], [0.0, 3.957, 0.7], [1.978, 3.957, 2.098], [1.978, 5.935, 3.498], [0.0, 5.935, 4.896], [0.0, 3.957, 6.296], [1.978, 3.957, 7.694], [1.978, 5.935, 9.094], [0.0, 5.935, 10.492], [3.957, 0.0, 0.7], [5.935, 0.0, 2.098], [5.935, 1.978, 3.498], [3.957, 1.978, 4.896], [3.957, 0.0, 6.296], [5.935, 0.0, 7.694], [5.935, 1.978, 9.094], [3.957, 1.978, 10.492], [3.957, 3.957, 0.7], [5.935, 3.957, 2.098], [5.935, 5.935, 3.498], [3.957, 5.935, 4.896], [3.957, 3.957, 6.296], [5.935, 3.957, 7.694], [5.935, 5.935, 9.094], [3.957, 5.935, 10.492]]}, "structure_after_relaxing": {"cell_A": [[7.914, 0.0, 0.0], [0.0, 7.914, 0.0], [0.0, 0.0, 11.171]], "symbols": ["Ge", "Ge", "Ge", "Ge", "Si", "Ge", "Ge", "Ge", "Ge", "Ge", "Ge", "Ge", "Si", "Si", "Ge", "Ge", "Ge", "Ge", "Ge", "Si", "Ge", "Ge", "Ge", "Ge", "Ge", "Ge", "Si", "Ge", "Si", "Ge", "Si", "Si"], "positions_A": [[-0.004, -0.005, 0.7], [1.989, -0.004, 2.1], [2.006, 1.983, 3.525], [-0.0, 1.983, 4.945], [-0.008, -0.012, 6.29], [1.959, -0.006, 7.651], [1.974, 2.008, 9.035], [-0.0, 1.987, 10.468], [-0.008, 3.963, 0.706], [1.984, 3.962, 2.094], [1.974, 5.932, 3.51], [-0.024, 5.93, 4.917], [0.017, 3.968, 6.311], [1.984, 3.962, 7.631], [2.005, 5.904, 9.051], [-0.023, 5.928, 10.438], [3.963, -0.035, 0.668], [5.927, -0.027, 2.13], [5.909, 1.987, 3.533], [3.957, 2.009, 4.921], [3.965, 0.02, 6.262], [5.955, -0.028, 7.68], [5.94, 1.983, 9.057], [3.958, 1.982, 10.46], [3.967, 3.992, 0.674], [5.931, 3.985, 2.125], [5.938, 5.928, 3.517], [3.979, 5.905, 4.894], [3.938, 3.94, 6.284], [5.928, 3.983, 7.657], [5.91, 5.93, 9.072], [3.979, 5.932, 10.431]]}}, "second_layer": {"material": "Si0.5625Ge0.4375", "cell": "one special quasirandom structure of 32 atoms", "unstrained_a_by_Vegards_law_A": 5.527, "mean_strain_in_plane_percent": 1.25, "strain_along_growth_axis_percent": -1.15, "mean_tensile_stress_in_plane_GPa": 2.2, "mean_bond_lengths_A": {"Ge–Ge": 2.449, "Si–Ge": 2.409, "Si–Si": 2.37}, "band_gap_eV": {"HSE06": 0.821, "HSE06 with spin–orbit coupling": 0.798}, "HSE06_valleys_above_conduction_edge_eV": {"Δ": [0.24, 0.24, 0.0], "X": [0.34, 0.34, 0.17], "L": [0.57, 0.57, 0.58, 0.56], "Γ": [1.6]}, "splitting_of_top_two_valence_bands_from_its_parents_under_this_strain_eV": 0.132, "small_cells_own_highest_level_above_the_valence_edge_eV": -0.005, "structure_before_relaxing": {"cell_A": [[7.914, 0.0, 0.0], [0.0, 7.914, 0.0], [0.0, 0.0, 10.926]], "symbols": ["Si", "Si", "Ge", "Si", "Si", "Si", "Ge", "Si", "Ge", "Si", "Si", "Si", "Ge", "Ge", "Si", "Ge", "Si", "Si", "Si", "Si", "Si", "Ge", "Si", "Ge", "Ge", "Ge", "Si", "Ge", "Ge", "Ge", "Si", "Ge"], "positions_A": [[0.0, 0.0, 0.683], [1.978, 0.0, 2.049], [1.978, 1.978, 3.414], [0.0, 1.978, 4.78], [0.0, 0.0, 6.146], [1.978, 0.0, 7.512], [1.978, 1.978, 8.877], [0.0, 1.978, 10.243], [0.0, 3.957, 0.683], [1.978, 3.957, 2.049], [1.978, 5.935, 3.414], [0.0, 5.935, 4.78], [0.0, 3.957, 6.146], [1.978, 3.957, 7.512], [1.978, 5.935, 8.877], [0.0, 5.935, 10.243], [3.957, 0.0, 0.683], [5.935, 0.0, 2.049], [5.935, 1.978, 3.414], [3.957, 1.978, 4.78], [3.957, 0.0, 6.146], [5.935, 0.0, 7.512], [5.935, 1.978, 8.877], [3.957, 1.978, 10.243], [3.957, 3.957, 0.683], [5.935, 3.957, 2.049], [5.935, 5.935, 3.414], [3.957, 5.935, 4.78], [3.957, 3.957, 6.146], [5.935, 3.957, 7.512], [5.935, 5.935, 8.877], [3.957, 5.935, 10.243]]}, "structure_after_relaxing": {"cell_A": [[7.914, 0.0, 0.0], [0.0, 7.914, 0.0], [0.0, 0.0, 10.927]], "symbols": ["Si", "Si", "Ge", "Si", "Si", "Si", "Ge", "Si", "Ge", "Si", "Si", "Si", "Ge", "Ge", "Si", "Ge", "Si", "Si", "Si", "Si", "Si", "Ge", "Si", "Ge", "Ge", "Ge", "Si", "Ge", "Ge", "Ge", "Si", "Ge"], "positions_A": [[-0.007, 0.02, 0.707], [1.971, -0.018, 2.027], [1.978, 1.963, 3.414], [-0.017, 1.942, 4.776], [0.022, -0.006, 6.12], [1.972, -0.016, 7.469], [1.949, 1.935, 8.879], [-0.018, 1.941, 10.261], [0.022, 3.934, 0.682], [1.97, 3.974, 2.078], [1.949, 5.95, 3.386], [0.002, 5.974, 4.747], [-0.009, 3.965, 6.092], [1.97, 3.977, 7.521], [1.978, 5.98, 8.85], [0.002, 5.973, 10.23], [3.962, -0.007, 0.733], [5.942, 0.001, 2.054], [5.936, 1.932, 3.443], [3.974, 1.94, 4.777], [3.936, 0.021, 6.146], [5.944, 0.003, 7.495], [5.965, 1.962, 8.906], [3.976, 1.943, 10.263], [3.935, 3.967, 0.711], [5.944, 3.954, 2.111], [5.964, 5.979, 3.415], [3.953, 5.972, 4.749], [3.965, 3.933, 6.122], [5.945, 3.953, 7.552], [5.936, 5.951, 8.877], [3.954, 5.975, 10.231]]}}, "superlattice_before_relaxing": {"cell_A": [[7.914, 0.0, 0.0], [0.0, 7.914, 0.0], [0.0, 0.0, 33.147]], "symbols": ["Ge", "Ge", "Ge", "Ge", "Si", "Ge", "Ge", "Ge", "Ge", "Ge", "Ge", "Ge", "Si", "Si", "Ge", "Ge", "Ge", "Ge", "Ge", "Si", "Ge", "Ge", "Ge", "Ge", "Ge", "Ge", "Si", "Ge", "Si", "Ge", "Si", "Si", "Ge", "Ge", "Ge", "Ge", "Ge", "Ge", "Ge", "Ge", "Ge", "Ge", "Ge", "Si", "Ge", "Ge", "Si", "Ge", "Si", "Si", "Ge", "Si", "Si", "Si", "Ge", "Si", "Ge", "Si", "Si", "Si", "Ge", "Ge", "Si", "Ge", "Si", "Si", "Si", "Si", "Si", "Ge", "Si", "Ge", "Ge", "Ge", "Si", "Ge", "Ge", "Ge", "Si", "Ge", "Si", "Si", "Ge", "Si", "Ge", "Si", "Si", "Si", "Si", "Si", "Si", "Si", "Ge", "Ge", "Si", "Ge"], "positions_A": [[7.91, 7.909, 0.7], [1.989, 7.91, 2.1], [2.006, 1.983, 3.525], [7.913, 1.983, 4.945], [7.906, 7.902, 6.29], [1.959, 7.908, 7.651], [1.974, 2.008, 9.035], [7.914, 1.987, 10.468], [7.906, 3.963, 0.706], [1.984, 3.962, 2.094], [1.974, 5.932, 3.51], [7.89, 5.93, 4.917], [0.017, 3.968, 6.311], [1.984, 3.962, 7.631], [2.005, 5.904, 9.051], [7.891, 5.928, 10.438], [3.963, 7.879, 0.668], [5.927, 7.887, 2.13], [5.909, 1.987, 3.533], [3.957, 2.009, 4.921], [3.965, 0.02, 6.262], [5.955, 7.886, 7.68], [5.94, 1.983, 9.057], [3.958, 1.982, 10.46], [3.967, 3.992, 0.674], [5.931, 3.985, 2.125], [5.938, 5.928, 3.517], [3.979, 5.905, 4.894], [3.938, 3.94, 6.284], [5.928, 3.983, 7.657], [5.91, 5.93, 9.072], [3.979, 5.932, 10.431], [7.91, 7.909, 11.871], [1.989, 7.91, 13.271], [2.006, 1.983, 14.697], [7.913, 1.983, 16.116], [7.906, 3.963, 11.877], [1.984, 3.962, 13.265], [1.974, 5.932, 14.682], [7.89, 5.93, 16.088], [3.963, 7.879, 11.839], [5.927, 7.887, 13.302], [5.909, 1.987, 14.704], [3.957, 2.009, 16.092], [3.967, 3.992, 11.845], [5.931, 3.985, 13.297], [5.938, 5.928, 14.688], [3.979, 5.905, 16.066], [7.907, 0.02, 17.464], [1.971, 7.896, 18.784], [1.978, 1.963, 20.171], [7.897, 1.942, 21.532], [0.022, 7.908, 22.876], [1.972, 7.898, 24.225], [1.949, 1.935, 25.635], [7.896, 1.941, 27.018], [0.022, 3.934, 17.439], [1.97, 3.974, 18.835], [1.949, 5.95, 20.143], [0.002, 5.974, 21.504], [7.905, 3.965, 22.849], [1.97, 3.977, 24.278], [1.978, 5.98, 25.606], [0.002, 5.973, 26.987], [3.962, 7.906, 17.49], [5.942, 0.001, 18.811], [5.936, 1.932, 20.2], [3.974, 1.94, 21.534], [3.936, 0.021, 22.903], [5.944, 0.003, 24.252], [5.965, 1.962, 25.663], [3.976, 1.943, 27.02], [3.935, 3.967, 17.468], [5.944, 3.954, 18.868], [5.964, 5.979, 20.172], [3.953, 5.972, 21.505], [3.965, 3.933, 22.879], [5.945, 3.953, 24.309], [5.936, 5.951, 25.633], [3.954, 5.975, 26.988], [7.907, 0.02, 28.391], [1.971, 7.896, 29.71], [1.978, 1.963, 31.097], [7.897, 1.942, 32.459], [0.022, 3.934, 28.365], [1.97, 3.974, 29.762], [1.949, 5.95, 31.07], [0.002, 5.974, 32.431], [3.962, 7.906, 28.416], [5.942, 0.001, 29.738], [5.936, 1.932, 31.126], [3.974, 1.94, 32.461], [3.935, 3.967, 28.394], [5.944, 3.954, 29.794], [5.964, 5.979, 31.098], [3.953, 5.972, 32.432]]}, "superlattice_after_relaxing": {"cell_A": [[7.914, 0.0, 0.0], [0.0, 7.914, 0.0], [0.0, 0.0, 33.147]], "symbols": ["Ge", "Ge", "Ge", "Ge", "Si", "Ge", "Ge", "Ge", "Ge", "Ge", "Ge", "Ge", "Si", "Si", "Ge", "Ge", "Ge", "Ge", "Ge", "Si", "Ge", "Ge", "Ge", "Ge", "Ge", "Ge", "Si", "Ge", "Si", "Ge", "Si", "Si", "Ge", "Ge", "Ge", "Ge", "Ge", "Ge", "Ge", "Ge", "Ge", "Ge", "Ge", "Si", "Ge", "Ge", "Si", "Ge", "Si", "Si", "Ge", "Si", "Si", "Si", "Ge", "Si", "Ge", "Si", "Si", "Si", "Ge", "Ge", "Si", "Ge", "Si", "Si", "Si", "Si", "Si", "Ge", "Si", "Ge", "Ge", "Ge", "Si", "Ge", "Ge", "Ge", "Si", "Ge", "Si", "Si", "Ge", "Si", "Ge", "Si", "Si", "Si", "Si", "Si", "Si", "Si", "Ge", "Ge", "Si", "Ge"], "positions_A": [[7.906, 7.916, 0.687], [1.977, 7.93, 2.105], [1.992, 1.99, 3.538], [7.909, 1.987, 4.959], [7.905, 7.898, 6.287], [1.958, 7.907, 7.648], [1.973, 2.013, 9.029], [7.914, 1.994, 10.468], [7.902, 3.958, 0.648], [1.969, 3.944, 2.073], [1.97, 5.928, 3.484], [7.891, 5.929, 4.906], [0.016, 3.974, 6.311], [1.984, 3.964, 7.625], [2.005, 5.901, 9.049], [7.889, 5.922, 10.439], [3.963, 7.935, 0.701], [5.935, 7.892, 2.139], [5.92, 1.995, 3.533], [3.959, 2.014, 4.913], [3.964, 0.019, 6.251], [5.953, 7.884, 7.678], [5.94, 1.988, 9.053], [3.956, 1.987, 10.454], [3.966, 3.939, 0.673], [5.942, 3.983, 2.106], [5.939, 5.924, 3.506], [3.975, 5.902, 4.877], [3.937, 3.942, 6.277], [5.925, 3.988, 7.652], [5.909, 5.927, 9.07], [3.98, 5.927, 10.425], [7.91, 7.909, 11.86], [1.992, 7.904, 13.252], [2.018, 1.963, 14.688], [7.921, 1.945, 16.083], [7.905, 3.964, 11.897], [1.994, 3.967, 13.285], [1.981, 5.95, 14.694], [7.882, 5.966, 16.081], [3.963, 7.877, 11.821], [5.924, 7.887, 13.281], [5.898, 1.966, 14.707], [3.953, 1.947, 16.11], [3.968, 3.994, 11.849], [5.922, 3.983, 13.317], [5.933, 5.946, 14.686], [3.989, 5.967, 16.085], [7.908, 0.0, 17.483], [1.979, 7.891, 18.785], [1.979, 1.96, 20.172], [7.901, 1.939, 21.539], [0.023, 7.904, 22.878], [1.972, 7.894, 24.227], [1.947, 1.93, 25.637], [7.897, 1.937, 27.021], [0.018, 3.954, 17.475], [1.98, 3.978, 18.844], [1.96, 5.951, 20.15], [0.002, 5.975, 21.498], [7.906, 3.966, 22.849], [1.97, 3.977, 24.282], [1.978, 5.981, 25.609], [0.005, 5.977, 26.991], [3.965, 7.932, 17.475], [5.937, 0.011, 18.815], [5.937, 1.927, 20.218], [3.972, 1.936, 21.542], [3.937, 0.02, 22.911], [5.946, 0.002, 24.256], [5.966, 1.958, 25.667], [3.976, 1.939, 27.024], [3.942, 3.936, 17.466], [5.937, 3.942, 18.888], [5.955, 5.981, 20.171], [3.956, 5.974, 21.517], [3.967, 3.931, 22.884], [5.947, 3.952, 24.315], [5.937, 5.952, 25.639], [3.952, 5.978, 26.991], [7.908, 0.021, 28.399], [1.97, 7.899, 29.721], [1.978, 1.968, 31.109], [7.883, 1.966, 32.453], [0.026, 3.933, 28.359], [1.967, 3.973, 29.762], [1.943, 5.947, 31.07], [0.003, 5.95, 32.438], [3.962, 7.906, 28.426], [5.943, -0.0, 29.747], [5.935, 1.945, 31.115], [3.987, 1.969, 32.457], [3.931, 3.968, 28.393], [5.947, 3.957, 29.78], [5.968, 5.969, 31.1], [3.951, 5.948, 32.418]]}, "run_times": ["r²SCAN+rVV10 relaxation of a strained layer in VASP, 2 runs (32 atoms): 968 to 1,491 s each on 16 vCPUs (AMD EPYC, Intel Xeon).", "r²SCAN and HSE06 levels of a strained layer in VASP, 2 runs (32 atoms): 1,232 to 3,359 s each on 16 vCPUs (AMD EPYC).", "r²SCAN levels of a strained layer, without and with spin–orbit coupling, in VASP, 2 runs (32 atoms): 682 to 733 s each on 16 vCPUs (AMD EPYC, Intel Xeon).", "r²SCAN relaxation of the superlattice in VASP (96 atoms): 799 s on 60 vCPUs (AMD EPYC)."]}